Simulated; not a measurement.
{"material": "amorphous As₂₆Se₄₁S₃₃", "nominal_atomic_percent": {"As": 26.0, "S": 33.0, "Se": 41.0}, "how_its_cells_were_made": "A learned potential (a NEP) cooled 6 melts of about 100 atoms (starting temperature 1200 K) at 0.7 K/ps, under 0.3 GPa, and another, PET-MAD, annealed them. VASP, in r²SCAN+rVV10 without spin, then relaxed each glass's atoms and volume at 0 K. The melts were cooled under a load, which was chosen to bring six trial glasses near their measured densities. So fast a quench leaves more disorder than a real glass has, and the composition may really crystallise or unmix.", "cell": "Number 1 of 6. One cell's values scatter about the glass's.", "atoms_in_the_cell": {"As": 26, "S": 33, "Se": 41}, "structure": {"method": "A learned potential's quench, last relaxed in r²SCAN+rVV10 by our DFT code.", "cubic_cell_side_angstrom": 14.24, "positions_angstrom": {"As": [[9.85, 11.18, 9.19], [7.21, 11.36, 1.92], [3.98, 5.36, 13.03], [7.63, 5.51, 11.57], [1.92, 7.95, 10.95], [11.6, 1.72, 12.08], [9.5, 9.96, 6.02], [8.13, 0.79, 13.0], [13.98, 8.38, 0.35], [0.01, 7.28, 7.73], [6.1, 8.81, 12.3], [4.05, 1.48, 2.28], [12.31, 3.32, 6.51], [13.45, 8.42, 4.53], [2.58, 11.31, 10.52], [1.63, 0.04, 8.61], [9.31, 2.78, 5.07], [0.85, 4.52, 11.46], [11.56, 5.9, 1.12], [4.4, 0.12, 13.15], [5.27, 9.54, 4.78], [3.72, 10.34, 7.45], [11.78, 12.98, 11.2], [6.26, 9.43, 9.21], [5.51, 6.25, 7.84], [10.88, 5.16, 11.91]], "S": [[11.77, 12.62, 5.4], [0.95, 5.37, 5.11], [0.96, 9.52, 1.99], [7.11, 7.86, 7.75], [5.44, 0.36, 3.65], [5.04, 7.93, 10.48], [11.55, 3.41, 10.57], [3.12, 4.73, 2.26], [14.23, 10.17, 5.8], [5.87, 1.46, 8.42], [4.0, 3.37, 3.51], [8.44, 6.99, 2.37], [7.16, 7.03, 13.22], [1.17, 11.32, 1.06], [0.48, 2.97, 9.88], [11.98, 8.15, 1.36], [2.66, 13.57, 10.48], [10.41, 11.42, 4.47], [4.64, 5.42, 0.99], [4.75, 6.23, 5.63], [6.27, 5.58, 4.48], [13.81, 7.86, 11.05], [9.51, 6.28, 10.51], [0.96, 2.09, 5.89], [7.75, 9.59, 10.93], [6.1, 1.44, 13.84], [4.41, 9.27, 2.7], [12.63, 7.08, 6.18], [13.49, 1.37, 6.78], [1.43, 5.55, 7.1], [3.28, 10.56, 5.26], [13.23, 0.46, 11.16], [12.19, 12.12, 0.77]], "Se": [[10.18, 2.49, 7.31], [6.91, 11.31, 4.33], [10.86, 13.37, 9.01], [13.15, 11.25, 10.23], [7.71, 7.36, 4.38], [5.51, 13.27, 11.33], [13.83, 1.03, 0.6], [13.48, 5.14, 2.28], [2.72, 7.53, 13.21], [7.34, 4.72, 7.73], [1.55, 10.89, 8.38], [0.66, 1.8, 3.68], [6.37, 2.81, 6.75], [7.61, 12.83, 12.34], [8.3, 1.98, 10.86], [12.84, 2.88, 13.82], [2.42, 2.3, 9.02], [8.2, 11.45, 7.43], [3.06, 11.12, 14.08], [7.78, 0.56, 9.07], [10.23, 11.72, 14.07], [1.42, 7.35, 4.28], [8.87, 0.46, 4.6], [4.81, 12.5, 7.77], [10.09, 5.54, 3.0], [6.21, 9.2, 1.47], [0.56, 6.1, 0.56], [8.97, 4.25, 13.18], [7.5, 0.7, 2.75], [11.17, 9.79, 7.75], [4.54, 12.71, 0.72], [13.73, 11.94, 4.61], [13.14, 6.29, 9.66], [2.44, 5.76, 10.11], [3.23, 13.88, 6.79], [2.43, 3.54, 13.06], [0.58, 10.96, 11.87], [2.17, 0.13, 3.14], [11.61, 3.02, 4.21], [12.29, 14.03, 1.89], [9.22, 10.14, 1.27]]}}, "density": {"method": "The volume that VASP's r²SCAN+rVV10 gave after the learned potential's quench.", "known_error": "It was about 4% under the measured density in 32 chalcogenide glasses and films.", "g_per_cm3": 3.59}, "thermal_conductivity": {"method": "Calculated by the harmonic theory of Allen and Feldman, in r²SCAN+rVV10 without spin, by our plane-wave PAW DFT code. That relaxed the cell's atoms again at its volume, to 0.003 eV/Å, and found its force constants by perturbation theory, at 300 eV and Γ. They were interpolated to 4×4×4 wavevectors, with the long-ranged forces of the Born charges. A mode's diffusivity sums its couplings to the others by the heat flux, and we gave that sum's delta function a Gaussian's standard deviation of 0.46 meV, which is four spacings of the lower half of the modes. The modes have Bose–Einstein statistics, and the structure is frozen at every temperature. Anharmonicity, the long free paths of sound waves, any electrons' heat and a film's interfaces are left out.", "known_error": "It usually reads low, and it failed its check on changes. For about 35 chalcogenide glasses and films at room temperature, it gave a median of about 0.75 of the measured value, and 0.6 to 1.15 for eight in ten. Most bulk selenides read about 0.7, as did Ge₂Sb₂Te₅, the best-measured film, while one laboratory's films and two Te-rich glasses mostly read high. It followed the changes among bulk Ge–Ga–Se glasses, but among like tellurides it did worse than assuming none. Other temperatures are unchecked, and many such glasses soften or crystallise below 600 K.", "at_300_k_w_per_m_k": 0.137, "along_x_y_and_z_at_300_k_w_per_m_k": [0.147, 0.13, 0.135], "by_temperature_w_per_m_k": {"100 K": 0.126, "150 K": 0.132, "200 K": 0.135, "250 K": 0.137, "300 K": 0.137, "400 K": 0.138, "500 K": 0.139, "600 K": 0.139}}, "dielectric_response": {"method": "Perturbation theory in r²SCAN+rVV10 by our DFT code, on one shifted k-point, with the ions' part from the harmonic modes at Γ. One soft mode can dominate that part in a cell.", "known_error": "These weren't checked against measurements, and defect levels in a quenched cell's gap can inflate them. In 99 chalcogenide cells the electronic constant was a median 6% above that of a method in VASP, and the static one 9%.", "electronic_dielectric_constant": 6.6, "static_dielectric_constant": 8.24, "mean_born_charges_e": {"As": 1.65, "S": -0.75, "Se": -0.44}}, "run_times": ["r²SCAN+rVV10 relaxation, perturbation theory with a field and Allen–Feldman sums in our DFT code (100 atoms): 1,014 s on 16 vCPUs (AMD EPYC)."]}